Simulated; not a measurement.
{"formula": "Ni(NO3)2·2H2O", "space_group": "P2_1/c", "property": "lattice thermal conductivity", "of": {"temperature_K": 300}, "method": {"name": "the phonons' Boltzmann equation with three-phonon, four-phonon and isotope scattering but none by spins, and wave-like tunnelling between branches, on forces from r²SCAN+U+rVV10", "program": "The DFT code, phono3py 4.13 and FourPhonon 1.3, with our own scripts for the force constants", "known_error": "In our tests near 300 K, some in PBEsol, crystals that were too anharmonic for this method or had imaginary modes came out at 0.3 to 4 times the measured value."}, "notes": ["The crystal is taken as perfectly ordered, and any mixing of its elements on one kind of site, as in a solid solution, would usually lower the conductivity, and greatly if their masses differ widely.", "The forces are those of the ferromagnetic state that was calculated, at 0 K. Heat that the spins carry is left out, and so is their scattering of phonons. That scattering would lower the lattice's part, above all where the spins are disordered. In our test at 300 K, MnF₂, MnO and MnTe, and NiO and Fe₂O₃ with a U, came out at 0.7 to 1.4 times their measured conductivities, but Cr₂O₃ at 3.4 times.", "An element's sites are numbered in the order in which the structure lists them.", "Wavevectors q are in the reciprocal axes of the conventional cell.", "The remaining notes are on the crystal's structure and ground state.", "In our tests on oxides of divalent Mn or Ni, the gap in r²SCAN with a U was mostly too narrow, by up to 1.8 eV.", "r²SCAN+U+rVV10 can choose the wrong magnetic order, or give one to a crystal that really has none."], "caution": "Some of these results are doubtful; see the notes after them.", "values": {"conductivity_W_per_m_K": null}, "structure": {"cell": {"a": 5.606, "b": 5.816, "c": 8.325, "beta": 90.64}, "sites": [["Ni", "2a", 0, 0, 0], ["N", "4e", 0.2499, 0.1533, 0.2984], ["H", "4e", 0.2178, 0.6678, 0.1127], ["H", "4e", 0.4114, 0.7154, 0.512], ["O", "4e", 0.0468, 0.1182, 0.235], ["O", "4e", 0.2429, 0.7571, 0.51], ["O", "4e", 0.2593, 0.2284, 0.9272], ["O", "4e", 0.4323, 0.0774, 0.2406]], "relaxed_in": "r²SCAN+U+rVV10 (U = 2.4 eV on Ni)", "starting_structure": "a calculated one from the Materials Project"}, "ground_state": {"method": "r²SCAN+U+rVV10", "program": "dft", "energy_above_hull_meV_per_atom": 0, "magnetic_order": "ferromagnetic", "kind_of_order_is_decided_in_this_method": false}, "notes_on_the_results": {"notes": ["The conductivity isn't settled, since the calculation gives its phonons a mean width of 45.2% of their frequencies, counting none as over 100%, which is too wide for the method, whose limit is 8%. That width may be the method's error, since the crystal has stiff bonds, with phonons up to 3685 cm⁻¹, and where such bonds swing, as in a molecular ion, this method can overstate four-phonon scattering. Without four-phonon scattering, whose calculated rates are unsure once they are so high, the mean width would be 5.6%. The fitted force constants give no imaginary phonon.", "Much of the heat would pass by tunnelling between modes, which this method overestimates in a crystal of weakly bound layers, chains or molecules. The solution itself came to 1.66 W/(m K), as a mean over directions. That and the figures below may be far off, and count as no values. In our tests, crystals that were too anharmonic mostly came out at 0.4 to 0.9 times their measured conductivities, but CuI at 4 times. The force constants were fitted to the forces in 70 randomly displaced supercells, with Born charges found by perturbation theory with PBEsol+U, on the crystal as relaxed in that, with a U of 6.2 eV on Ni.", "By direction, the solution came to 1.93 W/(m K) along a, 1.18 along b and 1.86 along c, and its principal values are 1.18, 1.71 and 2.07. The lowest lies along b. The lowest isn't settled, since much of it is tunnelling between modes, which this method overestimates across weakly bound layers or chains.", "The heat capacity is 2.54 MJ/(m³ K). In displacements as large as classical thermal motion's, the cubic forces are 14% of the harmonic ones. The strongest bonds set that figure, which says little of a loosely held atom. Over all the modes, most of which carry little heat, the phonons' widths are on average 45.2% of their frequencies, and would be 5.6% without four-phonon scattering. Four-phonon collisions make 60% of the scattering of those that carry the heat.", "Half of the heat is carried by phonons below 49 cm⁻¹, and nine tenths below 94, in a spectrum that reaches 3685 and whose widest gap runs from 1654 to 3563. Half is carried by free paths of over 5.8 nm, in modes that hold 0.62% of the heat capacity. Half is carried by phonons that are faster than 2.8 km/s, and half by those that live longer than 2.2 ps. These medians follow whichever modes still carry the heat, so more scattering can raise them.", "By frequency, 30% of the heat is carried below 40 cm⁻¹, and from there, in steps of 20 cm⁻¹, the shares are 37, 19, 6, 3 and 1%, with 5% above 140. By branch, counted from the lowest at each wavevector, the first 6 carry 31, 32, 24, 3, 1 and 1%, and the other 84 together 8%.", "These are the 8 modes with the largest shares of the heat on this mesh of 175 wavevectors, each with its number of equivalent wavevectors, its frequency, speed and lifetime, and their joint share: branch 3 at q = (1/7, 0, 0), ×2, 42 cm⁻¹, 4.7 km/s, 3.6 ps, 4.8%; branch 3 at q = (0, 0, 1/5), ×2, 37 cm⁻¹, 4.4 km/s, 4.2 ps, 4.4%; branch 3 at q = (0, 1/5, 0), ×2, 49 cm⁻¹, 4.0 km/s, 3.0 ps, 4.2%; branch 2 at q = (0, 1/5, 1/5), ×4, 39 cm⁻¹, 2.7 km/s, 4.2 ps, 4.2%; branch 2 at q = (1/7, 1/5, 0), ×4, 47 cm⁻¹, 3.2 km/s, 2.8 ps, 3.8%; branch 1 at q = (0, 0, 1/5), ×2, 25 cm⁻¹, 3.1 km/s, 7.0 ps, 3.7%; branch 2 at q = (0, 1/5, 0), ×2, 39 cm⁻¹, 3.2 km/s, 3.8 ps, 3.5%; branch 1 at q = (0, 1/5, 0), ×2, 29 cm⁻¹, 2.4 km/s, 6.1 ps, 3.1%. The modes nearest Γ also stand for the longer waves that the mesh misses, so their shares, and those of the lowest frequencies, depend on the mesh. The four-phonon rates are sampled at random, so the lifetime and share of a mode that is scattered mostly that way can be far off.", "It would be 66% higher without four-phonon scattering, the same with one isotope of each element, and the same by relaxation times. Tunnelling between modes gives 72% of it, or 1.2 W/(m K), which is left out of the shares of the heat above. Our own correction for the longest sound waves, which phono3py's mesh samples poorly, gives 6% of the conductivity. In grains of 100 nm, whose walls scatter every phonon, it is 1.62 W/(m K), or 98% as much. That includes 1.2 W/(m K) of tunnelling, which was calculated again with the walls' scattering added to the modes' widths. Of the heat in those grains, tunnelling aside, half is carried below 50 cm⁻¹ and nine tenths below 99, and the lowest three branches carry 87%. Tunnelling isn't calculated again for the mean values without four-phonon scattering and with one isotope of each element, but is held at 1.2 W/(m K).", "By the fitted force constants, the lowest optical mode at Γ is 88 cm⁻¹, with 79% of its kinetic energy on O (42% on O4 and 17% on O3) and 20% on N; and the lowest mode of the waves that double the cell, at q = (0, 0, 1/2), is 57 cm⁻¹, with 62% of its kinetic energy on O (16% on O3 and 16% on O1), 23% on Ni and 14% on N. A mode can be low because its atoms are heavy, so these shares needn't show which atom is held most loosely.", "At 300 K its phonons are strongly damped. Heat then also shifts their frequencies, which is left out, and can change the value by a third or more. The widths and the four-phonon share may be too high, and the conductivity too low, since the crystal has stiff bonds, with phonons up to 3685 cm⁻¹, and where such bonds swing, as in a molecular ion, this method can overstate four-phonon scattering. Hydrogen's zero-point motion is large, and its effect on the force constants is left out. In our test, r²SCAN gave LiH 1.5 times its measured conductivity, and NaH 3 times a pressed pellet's.", "A separate calculation of its harmonic spectrum, by frozen waves, found no imaginary mode at its own wavevectors.", "The remaining notes are on the crystal's structure and ground state.", "The magnetic order is undecided, since the lowest states are too close to rank with confidence.", "The gap depends on the order: in r²SCAN+U+rVV10 and on the same k-points, another state, with opposed spins and no net moment, has a gap that is 0.10 eV wider."]}, "run_times": {"this_property": ["Drawing of randomly displaced supercells: 4 s on 4 vCPUs (AMD EPYC).", "r²SCAN+U+rVV10 single point, 27 runs (spin-polarised): from 38 s (90 atoms, 2×2×2 k-mesh) to 5.5 min (150 atoms, 3 k-points) on 4 vCPUs, summing to 42 min.", "r²SCAN+U+rVV10 single point, 40 runs (spin-polarised): from 12 s (120 atoms, 4 k-points) to 70 s (150 atoms, 3 k-points) on 16 vCPUs, summing to 18 min.", "r²SCAN+U+rVV10 single point, 7 runs (spin-polarised): from 4 s (120 atoms, 2×2×2 k-mesh) to 5 s (150 atoms, 6 k-points) on one H100 GPU, summing to 29 s.", "PBEsol+U single point (30 atoms, 36 k-points, spin-polarised): 14 s on 4 vCPUs (Intel Xeon 6975P-C).", "PBEsol+U relaxation, 2 runs (30 atoms, spin-polarised): 30 s (36 k-points, 12 steps) and 80 s (140 k-points, 2 steps) on 4 vCPUs.", "PBEsol+U single point with band energies, 2 runs (30 atoms, 140 k-points, spin-polarised): 28 s (bands at 5 k-points) and 56 s (bands at 96 k-points) on 4 vCPUs (AMD EPYC 9R45).", "PBEsol+U DFPT permittivity and Born charges with their ground state (30 atoms, 36 k-points, further k-points of its own for the field's response, spin-polarised): 2.0 min on 4 vCPUs (Intel Xeon 6975P-C).", "phono3py and FourPhonon, phonon Boltzmann transport with three-phonon scattering and randomly sampled four-phonon processes, after a fit of force constants to given forces (30 atoms, 175 three-phonon q-points): 6.5 min on 16 vCPUs (Intel Xeon).", "Together these used 9.8 vCPU-hours and 29 s of an H100."]}}